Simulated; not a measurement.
{"formula": "RbTlHgCl4", "space_group": "P2_1/m", "property": "effective masses", "method": {"name": "r²SCAN+rVV10 without spin–orbit coupling or phonons, as the bare bands' conductivity masses, averaged over each edge's carriers at 300 K", "program": "The DFT code and BoltzTraP2 26.3.1", "known_error": "We have no test on bands as narrow as its holes', whose masses depend strongly on the functional, and whose real carriers often hop as small polarons, while in our tests the electrons' masses of 12 semiconductors were 8% off HSE06's."}, "notes": ["A carrier's mass is the harmonic mean over directions.", "The distance to the next band is the least at one k-point, among the states within 0.1 eV of the edge.", "Coordinates of k are in the reciprocal axes of the conventional cell.", "The remaining notes are on the crystal's structure and ground state.", "Without spin–orbit coupling, the gap in r²SCAN+rVV10 of a halide of Tl or Pb is typically about 10% too narrow."], "caution": "The crystal's structure or ground state is in some doubt; see the notes after the results.", "structure": {"cell": {"a": 7.234, "b": 7.03, "c": 8.823, "beta": 107.21}, "sites": [["Rb", "2e", 0.267, 0.25, 0.4557], ["Tl", "2e", 0.2872, 0.25, 0.9412], ["Hg", "2e", 0.7852, 0.25, 0.8295], ["Cl", "2e", 0.8845, 0.25, 0.5888], ["Cl", "2e", 0.9247, 0.25, 0.1157], ["Cl", "4f", 0.487, 0.0072, 0.2346]], "relaxed_in": "r²SCAN+rVV10", "starting_structure": "a calculated one from the Alexandria database"}, "values": {"electron_mass_mₑ": 1.4, "electron_masses_by_direction_mₑ": {"at 2° from c": 0.76, "along b": 1.6, "at 2° from the normal to the bc plane": 3.8}, "electron_density_of_states_mass_mₑ": 2.2, "effective_density_of_conduction_states_at_300_K_per_cm3": 8e+19, "conduction_bottom_at": "near k = (0.19, 0, −0.02)", "distance_to_the_next_conduction_band_eV": 0.16, "hole_mass_mₑ": 4.8, "hole_masses_by_direction_mₑ": {"along b": 2.5, "at 6° from [101]": 5.9, "at 17° from [10−1]": 23}, "hole_density_of_states_mass_mₑ": 7.4, "effective_density_of_valence_states_at_300_K_per_cm3": 5.1e+20, "valence_top_at": "near k = (0.03, 0.44, −0.5)", "distance_to_the_next_valence_band_eV": 0.0}, "ground_state": {"method": "r²SCAN+rVV10", "program": "dft", "energy_above_hull_meV_per_atom": 47, "magnetic_order": "none"}, "notes_on_the_results": {"notes": ["The remaining notes are on the crystal's structure and ground state.", "The crystal's relaxation moved far from the starting structure."]}, "run_times": {"this_property": ["r²SCAN+rVV10 single point with band energies, 5 runs (14 atoms, 24 k-points): from 8 s (bands at 40 k-points) to 39 s (bands at 320 k-points) on 16 vCPUs (Intel Xeon), summing to 2.0 min.", "r²SCAN+rVV10 single point with band energies (14 atoms, 24 k-points, bands at 2 k-points): 13 s on 4 vCPUs (Intel Xeon).", "BoltzTraP2, band interpolation and Boltzmann transport (14 atoms, 6 bands, 529 irreducible k-points): 3 s on 4 vCPUs (AMD EPYC).", "Together these used 33 vCPU-minutes."]}}